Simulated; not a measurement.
{"formula": "BaCa2Au", "space_group": "Cmcm", "property": "magnetic moments under pressure", "method": {"name": "r²SCAN, from cells of slightly less and more volume with the shape and atoms relaxed, at 0 K", "program": "dft", "known_error": "In our tests of r²SCAN on three strongly magnetic metals, the net moment's fall with pressure was within 12% of the measured one in two of them, but three times too small in YFe₂, and in 29 crystals whose d ln m/d ln V was 1 or more, another meta-GGA found no magnetic order in half, and typically differed by a factor of two in the rest."}, "notes": ["The values leave out spin–orbit coupling."], "caution": "Some of these results are doubtful; see the notes after them.", "values": {"log_moment_slope_with_log_volume": null, "hydrostatic_bulk_modulus_GPa": 18.6}, "structure": {"cell": {"a": 4.324, "b": 14.339, "c": 9.755}, "sites": [["Ba", "4c", 0, 0.067, 0.25], ["Ca", "8f", 0, 0.341, 0.0681], ["Au", "4c", 0, 0.7484, 0.25]], "relaxed_in": "r²SCAN", "starting_structure": "a calculated one from the Alexandria database"}, "ground_state": {"method": "r²SCAN", "program": "dft", "energy_above_hull_meV_per_atom": null, "magnetic_order": "ferromagnetic", "kind_of_order_is_decided_in_this_method": false}, "notes_on_the_results": {"notes": ["With 0.5% less and more volume (steps of 0.005 in ln V), and the shape and atoms relaxed, in the same magnetic order, the pressure changes by +0.094 and −0.091 GPa, which is a bulk modulus of 18.6 GPa. Each 1% of volume changes a by 0.10%, b by 0.61% and c by 0.29%.", "The usual steps of 2%, with a looser tolerance on the forces, were set aside, since their spin densities changed unevenly. That may be the crystal's own response, in which case these results hold only for small changes of volume, or it may be numerical, as where a run ends in a higher electronic state.", "Its elastic constants didn't settle whether the structure is mechanically stable, and these results are for it with its symmetry kept.", "The three cells that give the values were all relaxed in the DFT code. The run times, inputs and messages also cover those of the larger steps.", "The remaining notes are on the crystal's structure and ground state.", "The magnetic order is undecided, since no order with opposed spins was tried. DFT often gives a metal weak moments that the real one lacks, so this one's may not be real."]}, "run_times": {"this_property": ["r²SCAN relaxation in a fixed cell, 8 runs (8 atoms, 288 k-points, spin-polarised): from 36 s (2 steps) to 1.7 min (3 steps) on 16 vCPUs (AMD EPYC), summing to 7.2 min.", "r²SCAN relaxation in a fixed cell, 5 runs (8 atoms, 288 k-points, spin-polarised): from 3.5 min (1 step) to 5.9 min (2 steps) on 4 vCPUs (Intel Xeon), summing to 23 min.", "Together these used 3.4 vCPU-hours."]}}